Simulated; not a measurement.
{"formula": "HgHfS2", "space_group": "R3m", "property": "band gap", "method": {"name": "HSE06, without phonons or spin–orbit coupling, but for the values that name the coupling", "program": "dft", "known_error": "In our tests on 27 semiconductors to which it gave under 1 eV, HSE06 missed the measured gap by 0.2 eV on average."}, "notes": ["HSE06's band edges were sought on its k-mesh, at points where the ground state's bands lie at or near their edges, and where its own levels pointed to a narrower gap. So a place that symmetry doesn't fix is usually taken from those bands, and is only rough.", "The change that spin–orbit coupling makes to the gap is from HSE06 made self-consistent with it.", "Coordinates of k are in the reciprocal axes of the conventional cell."], "caution": "The crystal's structure or ground state is in some doubt; see the notes after the results.", "values": {"band_gap_eV": 0.41, "gap_type": "indirect", "valence_top_at": "near k = (0.31, 0.35, 0.93)", "conduction_bottom_at": "zone-boundary point k = (0, 0.5, 1)", "least_direct_gap_eV": 0.76, "least_direct_gap_at": "zone-boundary point k = (0, 0.5, 1)", "band_gap_with_spin_orbit_eV": 0.41, "least_direct_gap_with_spin_orbit_eV": 0.76}, "structure": {"cell": {"a": 3.598, "c": 26.434}, "sites": [["Hg", "3a", 0, 0, 0], ["Hf", "3a", 0, 0, 0.1688], ["S", "3a", 0, 0, 0.5572], ["S", "3a", 0, 0, 0.7803]], "relaxed_in": "r²SCAN+rVV10", "starting_structure": "a calculated one from the Alexandria database"}, "ground_state": {"method": "r²SCAN+rVV10", "program": "dft", "energy_above_hull_meV_per_atom": 47, "band_gap_eV": 0.29, "band_gap_with_spin_orbit_eV": 0.29, "magnetic_order": "none"}, "notes_on_the_results": {"notes": ["The remaining notes are on the crystal's structure and ground state.", "The crystal's relaxation began in space group Cm with 4 atoms in the primitive cell, and ended within 0.03 Å of the higher symmetry of space group R3m.", "The crystal's strongest bonds, judged by their lengths, formed layers before its relaxation, and now form a three-dimensional network."]}, "run_times": {"this_property": ["HSE06 single point with band energies, 4 runs (4 atoms): from 12 s (36 k-points, bands at 2 k-points) to 81 s (192 k-points, bands at 3 k-points) on 16 vCPUs (Intel Xeon), summing to 3.0 min.", "HSE06+SOC single point with band energies (4 atoms, 36 k-points, bands at 2 k-points): 35 s on 16 vCPUs (Intel Xeon).", "Together these used 58 vCPU-minutes."]}}